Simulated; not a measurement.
{"formula": "BiTaO4", "space_group": "Pnna", "property": "effective masses", "method": {"name": "r²SCAN without spin–orbit coupling or phonons, as the bare bands' conductivity masses, averaged over each edge's carriers at 300 K", "program": "The DFT code and BoltzTraP2 26.3.1"}, "notes": ["A carrier's mass is the harmonic mean over directions.", "The distance to the next band is the least at one k-point, among the states within 0.1 eV of the edge.", "Spin–orbit coupling on its heavy atoms can change the masses markedly.", "Coordinates of k are in the reciprocal axes of the conventional cell.", "The remaining notes are on the crystal's structure and ground state.", "With spin–orbit coupling a gap in r²SCAN is usually too narrow, so it needn't be nearer the real one than the gap without."], "caution": "Some of these results are doubtful; see the notes after them.", "structure": {"cell": {"a": 5.66, "b": 11.8, "c": 4.984}, "sites": [["Bi", "4c", 0.25, 0, 0.2209], ["Ta", "4d", 0.6363, 0.25, 0.25], ["O", "8e", 0.0848, 0.0977, 0.9123], ["O", "8e", 0.1435, 0.6959, 0.0059]], "relaxed_in": "r²SCAN", "starting_structure": "a measured one from the Crystallography Open Database"}, "values": {"electron_mass_mₑ": 1.1, "electron_masses_by_direction_mₑ": {"along c": 0.85, "along b": 0.92, "along a": 2.6}, "electron_density_of_states_mass_mₑ": 1.8, "effective_density_of_conduction_states_at_300_K_per_cm3": 6e+19, "conduction_bottom_at": "near k = (0.19, 0, 0)", "distance_to_the_next_conduction_band_eV": 0.23, "hole_mass_mₑ": 3.1, "hole_masses_by_direction_mₑ": {"along a": 1.7, "along c": 3.7, "along b": 7.6}, "hole_density_of_states_mass_mₑ": 3.2, "effective_density_of_valence_states_at_300_K_per_cm3": 1.4e+20, "valence_top_at": "Γ", "distance_to_the_next_valence_band_eV": 0.0}, "ground_state": {"method": "r²SCAN", "program": "dft", "energy_above_hull_meV_per_atom": 0, "magnetic_order": "none"}, "notes_on_the_results": {"notes": ["With spin–orbit coupling the conduction bottom is at Γ, so the electrons' masses may differ from these.", "The remaining notes are on the crystal's structure and ground state.", "Without spin–orbit coupling, a wide gap in r²SCAN of an oxide of Bi is typically within about 10% of the measured edge of absorption."], "on_the_method": {"known_error": "We have no test on bands as narrow as its holes', whose masses depend strongly on the functional, and whose real carriers often hop as small polarons."}}, "run_times": {"this_property": ["r²SCAN single point with band energies, 6 runs (24 atoms, 24 k-points): from 10 s (bands at 40 k-points) to 54 s (bands at 320 k-points) on 16 vCPUs, summing to 3.1 min.", "r²SCAN single point with band energies (24 atoms, 24 k-points, bands at 1 k-point): 11 s on 4 vCPUs (AMD EPYC).", "BoltzTraP2, band interpolation and Boltzmann transport (24 atoms, 8 bands, 540 irreducible k-points): 13 s on 4 vCPUs (Intel Xeon).", "Together these used 51 vCPU-minutes."]}}